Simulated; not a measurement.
{"series": "Knocking Br, kicked with any ligands of its own, off bare Ge(100), with buckled dimers (p(2×2)), along the normal, after a modification (added HBr)", "what_changes": "the coverage, and with it the site", "about": "These values are gathered from the members' own records, and the series may have further members that aren't given here. A pair of members is compared in the methods that have both. The methods disagree on it if two put it in opposite orders, each by more than any stated margin, and it's otherwise too close to tell if one is within that margin. Signs are counted likewise. A percentage is null where the mean size is within the margin. Agreement between methods doesn't show that they're right.", "quantities": [{"quantity": "the least kick that takes it off, in eV", "methods_and_checks": ["Molecular dynamics in r²SCAN in VASP, on few k-points, with each threshold found to within 3%. Where surfaces are compared, each has one site, chosen for its few bonds to the host, and beside a foreign atom if any is. It needn't be the easiest site. A group's atoms all get the same velocity, and the threshold for a recoil of just one of them could be quite different. A sample was searched again in other functionals. Three thresholds in r²SCAN were checked against electron-beam damage. A threshold's largest part is the energy to free an atom, which was checked by 24 elements' cohesive energies, without zero-point or spin–orbit terms. In r²SCAN those are a mean of 0.36 eV (6%) off, and the differences between elements 0.51 eV (25%), of which 94% have the right sign. The three thresholds meet the marks that were set beforehand, but those differences miss theirs, of 20%, so a comparison between elemental solids is rough."], "members": [{"member": "1 in the cell, or 0.8 per nm²: Br from atom 73, with 1 bond to Ge", "r²SCAN": 3.76}, {"member": "2 in the cell, or 1.6 per nm²: Br from atom 73, with 1 bond to Ge", "r²SCAN": 3.78}, {"member": "4 in the cell, or 3.1 per nm²: Br from atom 54, with 1 bond to Ge", "r²SCAN": 3.83}, {"member": "6 in the cell, or 4.7 per nm²: Br from atom 77, with 1 bond to Ge", "r²SCAN": 3.9}]}, {"quantity": "the frozen removal energy, in eV", "methods_and_checks": ["In VASP, on few k-points. The energy to take the kicked atoms far away with every atom frozen, theirs and the slab's, as single points on the r²SCAN structure. The slab and the free atoms are each neutral, and each the lowest that a few starting spins led to. The other methods start from r²SCAN's electronic states, and only rVV10 has long-range dispersion. Nothing relaxes, so it's more than a desorption energy. It can't be measured."], "members": [{"member": "1 in the cell, or 0.8 per nm²: Br from atom 73, with 1 bond to Ge", "r²SCAN": 3.32, "r²SCAN+rVV10": 3.42, "PBEsol": 3.47, "RPBE": 2.99, "HSE06": 3.27}, {"member": "2 in the cell, or 1.6 per nm²: Br from atom 73, with 1 bond to Ge", "r²SCAN": 3.29, "r²SCAN+rVV10": 3.4, "PBEsol": 3.46, "RPBE": 2.95, "HSE06": 3.23}, {"member": "4 in the cell, or 3.1 per nm²: Br from atom 54, with 1 bond to Ge", "r²SCAN": 3.28, "r²SCAN+rVV10": 3.4, "PBEsol": 3.45, "RPBE": 2.96, "HSE06": 3.22}, {"member": "6 in the cell, or 4.7 per nm²: Br from atom 77, with 1 bond to Ge", "r²SCAN": 3.3, "r²SCAN+rVV10": 3.44, "PBEsol": 3.51, "RPBE": 2.93, "HSE06": 3.23}], "agreement": {"margin": 0.1, "all methods": {"on_each_member's_sign": {"agree": 4, "disagree": 0}, "on_each_pair's_order": {"agree": 0, "disagree": 0, "too_close_to_tell": 6}}, "r²SCAN+rVV10 against r²SCAN": {"on_each_member's_sign": {"agree": 4, "disagree": 0}, "on_each_pair's_order": {"agree": 0, "disagree": 0, "too_close_to_tell": 6}, "mean_difference": 0.118, "mean_absolute_difference_as_percent_of_the_mean_size": 3.6, "mean_absolute_difference_in_changes_between_members_as_percent_of_their_mean_size": null}, "PBEsol against r²SCAN": {"on_each_member's_sign": {"agree": 4, "disagree": 0}, "on_each_pair's_order": {"agree": 0, "disagree": 0, "too_close_to_tell": 6}, "mean_difference": 0.175, "mean_absolute_difference_as_percent_of_the_mean_size": 5.3, "mean_absolute_difference_in_changes_between_members_as_percent_of_their_mean_size": null}, "RPBE against r²SCAN": {"on_each_member's_sign": {"agree": 4, "disagree": 0}, "on_each_pair's_order": {"agree": 0, "disagree": 0, "too_close_to_tell": 6}, "mean_difference": -0.34, "mean_absolute_difference_as_percent_of_the_mean_size": 10.3, "mean_absolute_difference_in_changes_between_members_as_percent_of_their_mean_size": null}, "HSE06 against r²SCAN": {"on_each_member's_sign": {"agree": 4, "disagree": 0}, "on_each_pair's_order": {"agree": 0, "disagree": 0, "too_close_to_tell": 6}, "mean_difference": -0.06, "mean_absolute_difference_as_percent_of_the_mean_size": 1.8, "mean_absolute_difference_in_changes_between_members_as_percent_of_their_mean_size": null}}}]}